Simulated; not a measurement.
{"formula": "Sb2Se2BrCl", "space_group": "P3m1", "property": "spin–orbit splittings at the band edges", "method": {"name": "r²SCAN with spin–orbit coupling", "program": "dft", "known_error": "In our tests on 11 semiconductors with no atom heavier than tellurium, r²SCAN's split-off energies were typically 5% under the measured ones (in Carrier and Wei, arXiv:cond-mat/0403409), while its gaps are usually too narrow, and its spin splittings have had only one test against measurement (Sakano et al., arXiv:1205.3005)."}, "notes": ["The bands, and so the gap, were made self-consistent with spin–orbit coupling, with no atom moved.", "Coordinates of k are in the reciprocal axes of the conventional cell.", "The remaining notes are on the crystal's structure and ground state.", "With spin–orbit coupling a gap in r²SCAN+rVV10 is usually too narrow, so it needn't be nearer the real one than the gap without."], "caution": "The crystal's structure or ground state is in some doubt; see the notes after the results.", "values": {"r²SCAN_gap_without_the_coupling_eV": 1.04, "r²SCAN_gap_with_the_coupling_eV": 0.89, "valence_top_at": "near k = (0.06, 0, 0)", "conduction_bottom_at": "near k = (0.01, 0, 0)", "valence_spin_splitting_meV": 82, "conduction_spin_splitting_meV": 39, "conduction_spin_splitting_coefficient_α_eV_Å": 0.79}, "structure": {"cell": {"a": 3.997, "c": 12.545}, "sites": [["Sb", "1a", 0, 0, 0], ["Sb", "1b", "1/3", "2/3", 0.4866], ["Se", "1a", 0, 0, 0.3645], ["Se", "1b", "1/3", "2/3", 0.8774], ["Br", "1c", "2/3", "1/3", 0.6409], ["Cl", "1c", "2/3", "1/3", 0.1377]], "relaxed_in": "r²SCAN+rVV10", "starting_structure": "a calculated one from the Open Quantum Materials Database"}, "ground_state": {"method": "r²SCAN+rVV10", "program": "dft", "energy_above_hull_meV_per_atom": 45, "magnetic_order": "none"}, "notes_on_the_results": {"notes": ["Without the coupling, neither edge is a threefold level that lies clear of the other bands, so no split-off energy is given.", "Spins at the valence edge: the band's two branches lie 82 meV apart. The edge lies 0.101 Å⁻¹ from Γ, where time reversal makes them meet, and 62 meV higher than the band there. The mean of the two branches is higher at the edge too, and without the coupling the edge already lies 0.10 Å⁻¹ from Γ. So it has been moved by something besides the splitting, and no linear coefficient describes it. Close to Γ the band's branches part by 2αk, with α of 0.63 eV Å across [0 0 1] and next to nothing along it, which doesn't count as the edge's.", "Spins at the conduction edge: the band's two branches lie 39 meV apart. The edge lies 0.025 Å⁻¹ from Γ, where time reversal makes them meet, and 9.6 meV lower than the band there. Near Γ they part by 2αk, with a linear coefficient α of 0.79 eV Å across [0 0 1] and next to nothing along it. The spins circle round the point at right angles to k, in Rashba's pattern. Their component along any one axis makes up at most 50% of their squared length, with each direction of k weighted by its splitting squared. Rashba's pattern makes up 100% of the spins' squared length, with the same weights.", "The remaining notes are on the crystal's structure and ground state.", "At its size, the gap in r²SCAN+rVV10 is typically 20 to 40% too narrow, by our tests, and can be under half the real one."]}, "run_times": {"this_property": ["r²SCAN single point, 2 runs (6 atoms): 4 s (72 k-points) and 5 s (225 k-points) on 4 vCPUs (AMD EPYC).", "r²SCAN single point with band energies, 4 runs (6 atoms, 72 k-points): from 4 s (bands at 4 k-points) to 7 s (bands at 54 k-points) on 4 vCPUs (AMD EPYC), summing to 21 s.", "r²SCAN+SOC single point with band energies (6 atoms, 72 k-points, with a search for the band edges over many further k-points): 23 s on 16 vCPUs (Intel Xeon).", "Together these used 8.1 vCPU-minutes."]}}